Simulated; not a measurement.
{"formula": "Sc6P3Se2S", "space_group": "C2/m", "property": "plasma frequency and Fermi velocity", "method": {"name": "r²SCAN", "program": "The DFT code and BoltzTraP2 26.3.1", "known_error": "In our tests on 28 metals, its plasma frequencies missed the measured ones by 13% in the median and were mostly too high, most of all in the magnets Fe and FeSn, at 1.7 and 2.6 times the measured."}, "notes": ["BoltzTraP2 interpolated the bands from 15806 irreducible k-points. The sums over the Fermi surface are at 300 K, without spin–orbit coupling. The plasma frequency is Drude's, unscreened. All electrons are taken to have one mean free path λ, which isn't calculated. Correlations that make electrons heavier are left out."], "values": {"plasma_frequency_eV": 4.15, "rms_fermi_velocity_1e5_m_per_s": 5.77, "resistivity_times_mean_free_path_1e-16_ohm_m2": 17.2, "lowest_plasma_frequency_eV": 3.42, "highest_plasma_frequency_eV": 4.58, "resistivity_times_mean_free_path_along_best_axis_1e-16_ohm_m2": 14.6, "resistivity_times_mean_free_path_along_worst_axis_1e-16_ohm_m2": 24.0}, "structure": {"cell": {"a": 16.552, "b": 3.766, "c": 7.612, "beta": 104.05}, "sites": [["Sc", "4i", 0.161, 0, 0.0975], ["Sc", "4i", 0.1684, 0, 0.569], ["Sc", "4i", 0.4945, 0, 0.7545], ["P", "2a", 0, 0, 0], ["P", "4i", 0.3326, 0, 0.6653], ["Se", "4i", 0.3337, 0, 0.1664], ["S", "2c", 0, 0, 0.5]], "relaxed_in": "r²SCAN", "starting_structure": "a calculated one from the Alexandria database"}, "ground_state": {"method": "r²SCAN", "program": "dft", "energy_above_hull_meV_per_atom": 13, "magnetic_order": "none"}, "notes_on_the_results": {"notes": ["The plasma frequency is 4.58 eV at 10° from [101], 4.37 along b and 3.42 at 23° from c, with a root mean square of 4.15. On their own k-mesh, these sums have 0.38 states per eV and atom at the Fermi level.", "The resistivity times λ is 14.6 × 10⁻¹⁶ Ω m² at 13° from [101], 15.5 along b and 24.0 at 25° from c, with a harmonic mean of 17.2."]}, "run_times": {"this_property": ["r²SCAN single point with band energies, 21 runs (12 atoms, 225 k-points): from 12 s (bands at 86 k-points) to 86 s (bands at 1,846 k-points) on 16 vCPUs, summing to 14 min.", "BoltzTraP2, band interpolation and Boltzmann transport, 4 runs (12 atoms, 5 bands): from 4 s (86 irreducible k-points) to 18 s (1,897 irreducible k-points) on 4 vCPUs (AMD EPYC), summing to 33 s.", "BoltzTraP2, band interpolation and Boltzmann transport, 2 runs (12 atoms, 5 bands): 1.9 min (5,538 irreducible k-points) and 17 min (15,806 irreducible k-points) on 32 vCPUs (AMD EPYC).", "Together these used 14 vCPU-hours."]}}